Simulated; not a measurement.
{"formula": "Sr2Ag4GaAl3", "space_group": "P-4m2", "property": "Bader charges", "method": {"name": "r²SCAN, with Bader's analysis of the density", "program": "our DFT code", "known_error": "In our tests on over 100 crystals, our DFT code's and VASP's mean charges of an element differed by 0.01 e in the median, and by about 0.3 e at most, in perchlorates, where our DFT code's match a calculation with all the electrons."}, "notes": ["Sites are numbered by element in the order of the structure's list, and are given only where an element's atoms differ by 0.05 e or more.", "A Bader charge is not an oxidation state: in a salt it's usually smaller, and in an alloy it also counts how the atoms share the space.", "Our own script averages the atoms' charges, and gives any maximum of the density on a bond between two like atoms of a non-metal or metalloid to those atoms.", "Electrons between the atoms, as in an electride, count as an atom's unless the density has a maximum there."], "structure": {"cell": {"a": 4.501, "c": 10.858}, "sites": [["Sr", "2g", 0, 0.5, 0.2521], ["Ag", "1a", 0, 0, 0], ["Ag", "1b", 0.5, 0.5, 0], ["Ag", "2g", 0, 0.5, 0.6334], ["Ga", "1c", 0.5, 0.5, 0.5], ["Al", "1d", 0, 0, 0.5], ["Al", "2g", 0, 0.5, 0.8763]], "relaxed_in": "r²SCAN", "starting_structure": "a calculated one from the Alexandria database"}, "values": {"mean_charges_e": {"Sr": 1.39, "Ag": -1.32, "Ga": -0.11, "Al": 0.87}, "charges_of_unlike_sites_e": {"Ag1": -1.27, "Ag2": -1.28, "Ag3": -1.37, "Al1": 0.79, "Al2": 0.91}, "mean_basin_volumes_Å3": {"Sr": 19.6, "Ag": 28.4, "Ga": 20.9, "Al": 15.5}}, "ground_state": {"method": "r²SCAN", "program": "our DFT code", "energy_above_hull_meV_per_atom": 81, "magnetic_order": "none"}, "run_times": {"this_property": ["Our DFT code, r²SCAN single point with Bader charges (10 atoms, 384 k-points): 45 s on 4 vCPUs (Intel Xeon)."]}}